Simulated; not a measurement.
{"formula": "Y4Pd15In", "space_group": "P4/mmm", "property": "optical response and colour of a metal", "method": {"name": "r²SCAN", "program": "dft", "known_error": "In our tests on 21 metals, its reflectance near 633 nm missed the measured one by 4 percentage points in the median, but by 19 to 28 in copper, TiN and AuAl₂, and in an earlier test by 38 in VN."}, "notes": ["The spectrum is that of independent particles, without local fields or spin–orbit coupling. The free electrons' damping isn't calculated, but taken as 0.1 eV. The transitions between bands are smeared by 0.1 eV, and their lifetimes, which would smooth peaks and dips, are left out.", "A reflectance is a flat surface's at normal incidence, and the colour is that of its mirror reflection in daylight. They and ε are means over polarisations. The film is free-standing and has that mean ε, and the sunlight is AM1.5G. The sphere is far smaller than the wavelength, and a value for a range is a mean over photon energy.", "The lowest plasmon is taken as the first energy at which ε₁ rises through zero with an ε₂ under 2, or under 5 if that zero is sharp. The strongest peak of energy loss can lie far higher. Over 8 eV ε₁ often grazes zero, so the plasmon can be many eV wide, and another zero could have counted. Its energy hasn't been tested against measurement."], "structure": {"cell": {"a": 4.085, "c": 20.303}, "sites": [["Y", "2g", 0, 0, 0.1962], ["Y", "2g", 0, 0, 0.3991], ["Pd", "1c", 0.5, 0.5, 0], ["Pd", "2e", 0, 0.5, 0.5], ["Pd", "2h", 0.5, 0.5, 0.197], ["Pd", "2h", 0.5, 0.5, 0.3986], ["Pd", "4i", 0, 0.5, 0.0953], ["Pd", "4i", 0, 0.5, 0.298], ["In", "1a", 0, 0, 0]], "relaxed_in": "r²SCAN", "starting_structure": "a guess, made by putting other elements into another crystal's structure, and relaxing or resizing it with learned potentials"}, "values": {"unscreened_plasma_energy_of_free_electrons_eV": 3.63, "least_unscreened_plasma_energy_over_polarisations_eV": 2.93, "polarisation_of_plasmon_and_onset": "across c", "lowest_plasmon_eV": 9.44, "interband_onset_eV": null, "reflectance_percent": {"450 nm": 57, "550 nm": 52, "633 nm": 48, "650 nm": 47}, "permittivity_at_633_nm": {"ε1": 13, "ε2": 19}, "interband_ε2": {"0.5 eV": 59, "0.75 eV": 23, "1 eV": 15, "1.25 eV": 12, "1.5 eV": 13, "2 eV": 19, "3 eV": 19, "5 eV": 9.3}, "colour_CIELAB": {"L*": 77, "a*": -1, "b*": -6, "C*": 6}, "sunlight_absorbed_by_an_opaque_piece_percent": 48, "daylight_through_a_10_nm_film_percent": 19, "width_of_hyperbolic_range_eV": 0.0, "absorption_of_a_small_sphere_in_water_um2_per_um3": {"400 to 700 nm": 9.9, "700 to 1350 nm": 6.7}, "mean_interband_ε2_from_800_to_2500_nm": 20}, "ground_state": {"method": "r²SCAN", "program": "dft", "energy_above_hull_meV_per_atom": 7, "magnetic_order": "none"}, "notes_on_the_results": {"notes": ["The free electrons' plasma energy is 3.63 eV (3.9 across c and 2.9 along c). The plasmon is given for light polarised across c, where the crystal conducts best. That polarisation's ε₁ first rises through zero at 1.11 eV, but with an ε₂ of 13 that is too damped to count as a plasmon. The lowest zero that is sharp, or has little loss, is the plasmon at 9.44 eV.", "Up to 8 eV, the mean ε₂ of the transitions between bands has local peaks of 26 at 2.7 eV and 12 at 4.4 eV. For light polarised across c, the ε₂ of the transitions between bands is already over 1 at 0.3 eV, the lowest energy that is looked at, so no onset is given. A clear window, in which it stays under 1 just above the plasmon, is looked for only where the plasmon lies under 5 eV.", "Between 0.5 and 5 eV, a small sphere of it in water absorbs with its most prominent peak at 1.20 eV, where its cross-section for each volume is 7.9 μm² per μm³ and ε is 2.9 + 13i for the polarisation that absorbs most. By 5 eV that cross-section has risen further, to 57. The sphere's plasmon needs ε₁ near −3.5 and a small ε₂.", "From 4.20 eV to 4.30 eV, ε₁ is negative for one polarisation and positive for another, and that is the widest of several such stretches. But to count as hyperbolic it has to be larger in size than ε₂ in both, and no such range is 0.05 eV wide. Within that stretch it comes nearest at 4.24 eV, where ε is 0.65 + 12i across c and −0.62 + 12i along c."]}, "run_times": {"this_property": ["r²SCAN single point with independent-particle optics (20 atoms, 256 k-points, 128-point k-mesh for the optics, 362 bands, k·p interpolation between the k-points): 3.4 min on 16 vCPUs (Intel Xeon)."]}}